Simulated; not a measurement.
{"formula": "Ba4La2RuSbO12", "space_group": "C2/m", "property": "pair of antisites", "of": {"defect": "Ru and Sb on each other's sites", "charge": 0}, "method": {"name": "r²SCAN supercell, relaxed in a fixed cell", "program": "dft", "known_error": "It wasn't checked against measurement; in our tests larger cells changed it by up to 0.52 eV, and may change it by more where the two atoms aren't neighbours or leave their sites."}, "notes": ["Two nearby atoms of unlike elements, from among Ba, La, Ru and Sb, were exchanged in an antiferromagnetic supercell of 80 atoms that repeats every 10.6 Å, and all atoms were relaxed in the fixed cell.", "Only the neutral defect was calculated, though in a crystal with a gap a charged one may cost less.", "An element's sites are numbered in the order in which the structure lists them.", "The values leave out spin–orbit coupling.", "The remaining notes are on the crystal's structure and ground state.", "The magnetic orders were compared without spin–orbit coupling, which is strong on Ru, and can change which is lowest.", "r²SCAN can choose the wrong magnetic order, or give one to a crystal that really has none."], "caution": "The crystal's structure or ground state is in some doubt; see the notes after the results.", "values": {"energy_to_exchange_two_nearby_atoms_eV": 0.02}, "structure": {"cell": {"a": 10.494, "b": 6.062, "c": 10.58, "beta": 108.97}, "sites": [["Ba", "4i", 0.1222, 0, 0.371], ["Ba", "4i", 0.3707, 0, 0.1155], ["La", "4i", 0.2511, 0, 0.7482], ["Ru", "2a", 0, 0, 0], ["Sb", "2d", 0, 0.5, 0.5], ["O", "4i", 0.0932, 0, 0.8659], ["O", "4i", 0.4212, 0, 0.6479], ["O", "8j", 0.1245, 0.2279, 0.1009], ["O", "8j", 0.131, 0.2678, 0.5952]], "relaxed_in": "r²SCAN", "starting_structure": "a calculated one from the Materials Project"}, "ground_state": {"method": "r²SCAN", "program": "dft", "energy_above_hull_meV_per_atom": 0, "magnetic_order": "antiferromagnetic"}, "notes_on_the_results": {"notes": ["The cheapest pair is Ru–Sb (6.10 Å), whose exchange takes 0.02 eV.", "The mean distance to the atoms that were nearest to each site goes from 1.96 to 1.99 Å with Sb on Ru's site (6 O) and from 2.00 to 1.96 Å with Ru on Sb's site (6 O).", "The exchanged atoms' moments: Ru +1.6 μB, against +1.6 on its own site. Each is counted in a sphere whose size follows the atom's shortest bond, so part of a change can come from that. The crystal's gap in r²SCAN is 1.54 eV, and the swap leaves no level deep in it, and no free electrons or holes.", "A learned potential (PET-OMat) gave DFT its first guesses, and found no other low minimum by pushing the atoms around this pair, leaving aside any in which it goes back. Also relaxed: another Ru–Sb (6.10 Å), at the same energy. Further pairs were relaxed only with that potential, which puts Ba1–La (3.77 Å), Ba2–La (3.67 Å), Ba1–La (3.69 Å) and 10 more higher, though it can misrank them.", "The remaining notes are on the crystal's structure and ground state.", "The crystal's relaxation began in space group P-1 with 20 atoms in the primitive cell, and ended within 0.03 Å of the higher symmetry of space group C2/m.", "A non-collinear magnetic order, of which none was calculated, is likely to be lower.", "Without a U, the gap in r²SCAN of a compound with moments on an open d shell can be several times too narrow."]}, "run_times": {"this_property": ["The learned potential PET-OMat, relaxations of a supercell with an antisite pair (80 atoms, 15 defect positions): 1.8 min on 16 vCPUs (AMD EPYC).", "r²SCAN relaxation in a fixed cell, 2 runs (80 atoms, 8 k-points, spin-polarised): 62 s (4 steps) and 95 s (5 steps) on 16 vCPUs (AMD EPYC).", "r²SCAN single point, 4 runs (spin-polarised): from 16 s (40 atoms, 16 k-points) to 1.9 min (80 atoms, 18 k-points) on 16 vCPUs (AMD EPYC), summing to 3.5 min.", "Together these used 2.1 vCPU-hours.", "Its runs, timed or not, include those on the perfect crystal."]}}